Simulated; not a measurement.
{"title": "Hydrogen abstraction by a radical, on α-cristobalite SiO₂(101) with 4.9 single silanols per nm²: first AlMe₂(OiPr) monomer binds at O–H and loses Me as CH₄; and in this step the radical O takes a hydrogen from the grafted group's Me", "sort": "hydrogen abstraction by a radical", "process": "Steps of this sort occur in a plasma's half-cycle of atomic layer deposition. These molecules and this surface are one of many combinations that were calculated for comparison, and need not be a working process.", "equation": "O–AlMe(OiPr)* + O → O–Al(OiPr)(CH₂)* + OH", "notation": "A star marks what is bound to the surface. The atoms before a grafted atom count the surface's hydrogens that its ligands have taken, and it may be bonded to more. Me is methyl and OiPr is isopropoxo.", "surface": "α-cristobalite SiO₂(101) with 4.9 single silanols per nm², carrying the product of O–H* + AlMe₂(OiPr) → O–AlMe(OiPr)* + CH₄. Its Al atom is bonded to one O and one OH of the face's own", "molecules": ["AlMe₂(OiPr), isopropoxodimethylaluminium (DMAI)", "O, oxygen atom"], "series": [{"series": "on several surfaces: first AlMe₂(OiPr) monomer binds at X–H and loses Me as CH₄; and in this step the radical O takes a hydrogen from the grafted group's Me", "what_changes": "the surface", "here": "α-cristobalite SiO₂(101) with 4.9 single silanols per nm²"}, {"series": "on α-cristobalite SiO₂(101) with 4.9 single silanols per nm²: first a precursor of Al binds at O–H and loses Me as CH₄; and in this step the radical O takes a hydrogen from the grafted group's Me", "what_changes": "the rest of the precursor", "here": "AlMe₂(OiPr) monomer"}, {"series": "on α-cristobalite SiO₂(101) with 4.9 single silanols per nm²: first AlMe₂(OiPr) monomer binds at O–H and loses Me as CH₄; and in this step the radical O takes a hydrogen from the grafted group's L", "what_changes": "which ligand L reacts", "here": "Me"}, {"series": "on α-cristobalite SiO₂(101) with 4.9 single silanols per nm²: first AlMe₂(OiPr) monomer binds at O–H and loses Me as CH₄; and in this step the radical R takes a hydrogen from the grafted group's Me", "what_changes": "the radical R", "here": "O"}], "method": {"slab": "The slab was cut from the bulk crystal, with two sheets of tetrahedra. Its lowest layers are held at the bulk's places, and their cut bonds are capped with H. Its top was annealed with the learned potential PET-MAD-S 1.6, and r²SCAN+rVV10 then chose among several forms. The cell has r²SCAN+rVV10's own lattice constants. For this record DFT relaxed all but the 40 held atoms of the slab's 127 (AlSi₃₂C₄H₂₅O₆₅), in a periodic cell of 12.86 by 12.86 Å at 99° (1.63 nm²) that is 25 Å high.", "dft": "Plane-wave PAW DFT in our DFT code, with a cutoff of 540 eV (around which the plane waves fade out), the Γ point alone, Gaussian smearing of 0.01 eV and a dipole correction. Each gas is one molecule in a box, at the same cutoff. Structures were converged on r²SCAN+rVV10's own forces, to 0.03 eV/Å unless a doubt says otherwise, by our optimiser, in which a learned potential only chooses the next point. Each energy is then a single point with a search for lower electronic states, magnetic ones included. The values in HSE06-D3(BJ), rev-vdW-DF2, RPBE and ωB97M-V are such single points on r²SCAN+rVV10's structures, and not those methods' own minima or saddles. RPBE has no dispersion term, so can put a state that dispersion binds, as it does a large adsorbed molecule, far too high.", "search": "The radical was set down by rule at the 2 most open sites, and the path was sought in DFT from there, with no wider search. Each saddle has a negative curvature in DFT, and was followed down on both sides. Another path, or another reaction altogether, may exist.", "zero_point_terms": "They are harmonic, from the vibrations of 6 atoms at and around the reacting bonds, with all the others held. Each is for r²SCAN+rVV10's own states, and needn't suit a method whose value is between others.", "warnings": "The optimiser's points go through the program's interface for dynamics, which can warn of a trajectory's energy whenever the search jumps to an unrelated structure. A real change of electronic state at a given structure shows against its single point, and is then listed as a doubt."}, "known_errors": ["This sort of step hasn't been checked against measurements. Where 17 of our saddles' energies from the gas were set against experiments, mostly for small molecules on silicon and metals, r²SCAN+rVV10 was off by 0.38 eV on average (70% of their mean size), and too low in 16. On the same structures the error was 0.30 eV (55%) in rev-vdW-DF2, 0.28 eV (51%) in RPBE.", "On our structures, mostly of non-metals, VASP's single points repeated 133 of r²SCAN+rVV10's barriers to 0.008 eV on average (1% of their mean size), and 159 reaction energies to 0.012 eV (1%). A finer k-mesh moved such values by under 0.01 eV on average (under 1%), and by 0.17 eV at most.", "Energies are electronic ones, extrapolated to no smearing, with no zero-point, thermal or entropy terms and no spin–orbit coupling. They hold for this slab and coverage, and the slab's size wasn't varied for this case."], "doubts": ["Some of these results are doubtful; see the notes after them."], "reacting_bonds": {"site_and_mechanism": "from a CH₃ bonded to one Al", "bonds_to_form": ["O128–H115"], "bonds_to_break": ["C113–H115"]}, "outcome": "One saddle was found on the path. The path's largest rise is from the path's end to the products apart.", "values": [{"quantity": "barrier", "definition": "The energy of the saddle less that of the path's start.", "eV": {"r²SCAN+rVV10": 0.05, "HSE06-D3(BJ)": 0.12, "rev-vdW-DF2": 0.0, "RPBE": 0.05, "ωB97M-V": 0.23}, "agreement": "The slab's 4 methods with dispersion span 0.23 eV.", "zero_point_term_to_add_eV": {"r²SCAN+rVV10": -0.08}}, {"quantity": "saddle's energy from the gas", "definition": "The energy of the saddle less that of the reactants apart. It's negative where the saddle lies below the gas's level.", "eV": {"r²SCAN+rVV10": -0.08, "HSE06-D3(BJ)": 0.08, "rev-vdW-DF2": -0.2, "RPBE": -0.04, "ωB97M-V": 0.22}, "agreement": "The slab's 4 methods with dispersion disagree on the sign, and span 0.42 eV. RPBE, without dispersion, has the same sign as r²SCAN+rVV10.", "zero_point_term_to_add_eV": {"r²SCAN+rVV10": -0.08}}, {"quantity": "reverse barrier", "definition": "The energy of the saddle less that of the path's end.", "eV": {"r²SCAN+rVV10": 0.41, "HSE06-D3(BJ)": 0.33, "rev-vdW-DF2": 0.26, "RPBE": 0.23, "ωB97M-V": 0.39}, "agreement": "The slab's 4 methods with dispersion span 0.15 eV, or 37% of r²SCAN+rVV10's value.", "zero_point_term_to_add_eV": {"r²SCAN+rVV10": -0.01}}, {"quantity": "largest rise", "definition": "Each method's own largest rise from one state to a later one, between the reactants and the products, among the states that it calculated. In r²SCAN+rVV10 it's from the path's end to the products apart.", "eV": {"r²SCAN+rVV10": 0.23, "HSE06-D3(BJ)": 0.18, "rev-vdW-DF2": 0.26, "RPBE": 0.06, "ωB97M-V": 0.23}, "agreement": "The slab's 4 methods with dispersion span 0.08 eV, or 35% of r²SCAN+rVV10's value.", "zero_point_term_to_add_eV": {"r²SCAN+rVV10": -0.05}}, {"quantity": "adsorption energy", "definition": "The energy of the path's start less that of the reactants apart. It's negative where the gas binds, before it reacts. That state is only where the aimed path led, and no other place was searched.", "eV": {"r²SCAN+rVV10": -0.13, "HSE06-D3(BJ)": -0.04, "rev-vdW-DF2": -0.2, "RPBE": -0.09, "ωB97M-V": -0.02}, "agreement": "The slab's 4 methods with dispersion agree on the sign, and span 0.18 eV, or 138% of r²SCAN+rVV10's value. RPBE, without dispersion, has the same sign as r²SCAN+rVV10.", "zero_point_term_to_add_eV": {"r²SCAN+rVV10": 0.0}}, {"quantity": "reaction energy", "definition": "The energy of the products apart less that of the reactants apart. It's negative where the step releases energy. The surface after was relaxed from this path's end, and may not be in its lowest form.", "eV": {"r²SCAN+rVV10": -0.25, "HSE06-D3(BJ)": -0.07, "rev-vdW-DF2": -0.2, "RPBE": -0.21, "ωB97M-V": -0.02}, "agreement": "The slab's 4 methods with dispersion agree on the sign, and span 0.23 eV, or 92% of r²SCAN+rVV10's value. RPBE, without dispersion, has the same sign as r²SCAN+rVV10.", "zero_point_term_to_add_eV": {"r²SCAN+rVV10": -0.12}}, {"quantity": "reaction energy before anything leaves", "definition": "The energy of the path's end less that of the reactants apart.", "eV": {"r²SCAN+rVV10": -0.49, "HSE06-D3(BJ)": -0.25, "rev-vdW-DF2": -0.46, "RPBE": -0.27, "ωB97M-V": -0.18}, "agreement": "The slab's 4 methods with dispersion agree on the sign, and span 0.31 eV, or 63% of r²SCAN+rVV10's value. RPBE, without dispersion, has the same sign as r²SCAN+rVV10.", "zero_point_term_to_add_eV": {"r²SCAN+rVV10": -0.07}}, {"quantity": "desorption energy of what leaves", "definition": "The energy of the products apart less that of the path's end. It includes the surface's relaxation afterwards, and no barrier to it was searched for.", "eV": {"r²SCAN+rVV10": 0.23, "HSE06-D3(BJ)": 0.18, "rev-vdW-DF2": 0.26, "RPBE": 0.06, "ωB97M-V": 0.16}, "agreement": "The slab's 4 methods with dispersion agree on the sign, and span 0.10 eV, or 43% of r²SCAN+rVV10's value. RPBE, without dispersion, has the same sign as r²SCAN+rVV10.", "zero_point_term_to_add_eV": {"r²SCAN+rVV10": -0.05}}], "rate_constants": {"about": "log₁₀ of rates in s⁻¹ over one saddle at one site, by harmonic transition-state theory. Each takes its method's energies, and r²SCAN+rVV10's quantum vibrations of the atoms that the zero-point terms cover, with those under 50 cm⁻¹ raised to that. The spread is that of the methods with dispersion. It isn't the whole error, since tunnelling, other paths, anharmonic motion and the other atoms' entropy are left out. None is given where a barrier is too low for the theory, or from a molecule that the method binds by under 3kT. They haven't been checked against measurements, and aren't rates of growth or etching.", "tables": [{"of": "From the gas over the saddle. It's for a free site and an ideal gas at 1 Torr, and holds while adsorbed molecules mostly desorb again. None is given where they would mostly fill the site.", "rates": [{"celsius": 100, "log10_per_second": {"r²SCAN+rVV10": null, "HSE06-D3(BJ)": 4.4, "rev-vdW-DF2": null, "RPBE": null, "ωB97M-V": 2.5}}, {"celsius": 200, "log10_per_second": {"r²SCAN+rVV10": null, "HSE06-D3(BJ)": 4.4, "rev-vdW-DF2": null, "RPBE": null, "ωB97M-V": 2.9}}, {"celsius": 300, "log10_per_second": {"r²SCAN+rVV10": null, "HSE06-D3(BJ)": 4.4, "rev-vdW-DF2": null, "RPBE": null, "ωB97M-V": 3.2}}, {"celsius": 400, "log10_per_second": {"r²SCAN+rVV10": null, "HSE06-D3(BJ)": 4.5, "rev-vdW-DF2": null, "RPBE": null, "ωB97M-V": 3.4}}]}, {"of": "Backwards from the path's end over the saddle. The molecule can desorb instead, so this doesn't rank gases by how readily they react.", "rates": [{"celsius": 100, "log10_per_second": {"r²SCAN+rVV10": 6.8, "HSE06-D3(BJ)": 7.8, "rev-vdW-DF2": 8.8, "RPBE": null, "ωB97M-V": 7.0}, "spread_in_decades": 2.0}, {"celsius": 200, "log10_per_second": {"r²SCAN+rVV10": 7.9, "HSE06-D3(BJ)": 8.7, "rev-vdW-DF2": 9.5, "RPBE": null, "ωB97M-V": null}}, {"celsius": 300, "log10_per_second": {"r²SCAN+rVV10": 8.6, "HSE06-D3(BJ)": null, "rev-vdW-DF2": 9.9, "RPBE": null, "ωB97M-V": null}}, {"celsius": 400, "log10_per_second": {"r²SCAN+rVV10": 9.0, "HSE06-D3(BJ)": null, "rev-vdW-DF2": 10.2, "RPBE": null, "ωB97M-V": null}}]}]}, "notes": ["A separate search over sites and conformers found no product of this equation alone that lies more than 0.05 eV below this path's."], "states": {"about": "All of these are r²SCAN+rVV10's, unless a key names another method. An atom's number is its place in the cell, and a bonded neighbour is any atom within about 1.3 times the sum of the covalent radii, which at a saddle can be a mere contact. Energies count from the surface before the step, with any arriving gas far away. An imaginary wavenumber is from DFT's curvature along a direction that the optimiser's model gave, so its size is a lower limit. Stiff vibrations are the harmonic ones above 1300 cm⁻¹, of the atoms around the reacting bonds alone. Atoms' moments are Hirshfeld's. A slab's gap and edges are those of the whole thin slab at its k-points, surface states and underside included, so they aren't the material's own. Where a molecule has no bound empty level, its LUMO is a state of its box. The dipole is the whole cell's, and is positive where its positive end is on top.", "in_order": [{"state": "the surface before the step", "is": "a minimum", "lengths_Å": {"C113–H115": 1.09}, "stiff_vibrations_per_cm": [1451, 1454, 3014, 3077, 3087], "bonded_neighbours_Å": {"C113": "H115 1.09, H116 1.09, H114 1.09, Al112 1.94", "H115": "C113 1.09"}, "bader_charges_e": {"C113": -0.74, "H115": -0.01}, "gap_eV": {"r²SCAN+rVV10": 5.28, "HSE06-D3(BJ)": 6.23}, "band_edges_from_the_vacuum_eV": {"r²SCAN+rVV10": {"highest_filled": -6.73, "lowest_empty": -1.45}, "HSE06-D3(BJ)": {"highest_filled": -7.49, "lowest_empty": -1.26}}, "dipole_e_Å": 0.06}, {"state": "the arriving gas", "is": "an atom of O", "bonded_neighbours_Å": {"O128": "none"}, "bader_charges_e": {"O128": 0.0}, "moments_muB": {"molecule": 2.0, "O128": 2.0}}, {"state": "the path's start", "is": "a minimum", "energy_eV": -0.13, "lengths_Å": {"O128–H115": 2.36, "C113–H115": 1.09}, "stiff_vibrations_per_cm": [1346, 1432, 3002, 3076, 3093], "bonded_neighbours_Å": {"C113": "H114 1.09, H115 1.09, H116 1.09, Al112 1.95", "H115": "C113 1.09", "O128": "none"}, "bader_charges_e": {"C113": -0.72, "H115": 0.02, "O128": -0.11}, "moments_muB": {"cell": 2.0, "O128": 1.87}, "gap_eV": {"r²SCAN+rVV10": 2.29, "HSE06-D3(BJ)": 3.46}, "dipole_e_Å": -0.19}, {"state": "the saddle", "is": "a saddle", "energy_eV": -0.08, "lengths_Å": {"O128–H115": 1.5, "C113–H115": 1.15}, "angles_deg": {"C113–H115–O128": 155}, "imaginary_wavenumber_per_cm": 27, "stiff_vibrations_per_cm": [1411, 2071, 3060, 3118], "bonded_neighbours_Å": {"C113": "H114 1.09, H116 1.09, H115 1.15, Al112 1.95", "H115": "C113 1.15", "O128": "none"}, "bader_charges_e": {"C113": -0.76, "H115": 0.16, "O128": -0.23}, "moments_muB": {"cell": 2.0, "O128": 1.66, "C113": 0.23}, "gap_eV": {"r²SCAN+rVV10": 2.21, "HSE06-D3(BJ)": 3.69}, "dipole_e_Å": -0.3}, {"state": "the path's end", "is": "a minimum", "energy_eV": -0.49, "lengths_Å": {"O128–H115": 0.99, "C113–H115": 2.07}, "stiff_vibrations_per_cm": [1388, 3080, 3155, 3372], "bonded_neighbours_Å": {"C113": "H114 1.09, H116 1.09, Al112 1.94", "H115": "O128 0.99", "O128": "H115 0.99"}, "bader_charges_e": {"C113": -0.8, "H115": 0.54, "O128": -0.61}, "moments_muB": {"cell": 2.0, "O128": 0.96, "C113": 0.7}, "gap_eV": {"r²SCAN+rVV10": 1.45, "HSE06-D3(BJ)": 2.65}, "dipole_e_Å": -0.13}, {"state": "the surface after the step", "is": "a minimum", "stiff_vibrations_per_cm": [1388, 3088, 3162], "bonded_neighbours_Å": {"C113": "H114 1.09, H116 1.09, Al112 1.92"}, "bader_charges_e": {"C113": -0.8}, "moments_muB": {"cell": 1.0, "C113": 0.76}, "gap_eV": {"r²SCAN+rVV10": 3.16, "HSE06-D3(BJ)": 3.87}, "band_edges_from_the_vacuum_eV": {"r²SCAN+rVV10": {"highest_filled": -5.83, "lowest_empty": -2.67}, "HSE06-D3(BJ)": {"highest_filled": -6.34, "lowest_empty": -2.46}}, "dipole_e_Å": 0.06}, {"state": "the leaving gas", "is": "a molecule of HO", "lengths_Å": {"O128–H115": 0.97}, "stiff_vibrations_per_cm": [3717], "bonded_neighbours_Å": {"H115": "O128 0.97", "O128": "H115 0.97"}, "bader_charges_e": {"H115": 0.56, "O128": -0.56}, "moments_muB": {"molecule": 1.0, "O128": 0.96}, "homo_lumo_gap_eV": {"r²SCAN+rVV10": 2.34, "HSE06-D3(BJ)": 4.1}}]}, "structures": {"about": "Positions in Å of the reacting groups and the atoms that hold them, with the vacuum along +z. The slab is periodic in its plane, so two bonded atoms may be printed a cell apart. The minima and saddles are r²SCAN+rVV10's.", "the path's start": "Al112 2.82 11.64 14.99; C113 3.09 10.39 16.47; H114 3.34 9.38 16.13; H115 2.17 10.34 17.05; H116 3.90 10.74 17.13; O128 3.25 9.18 18.80", "the saddle": "Al112 2.82 11.66 14.98; C113 3.07 10.42 16.47; H114 2.76 9.39 16.32; H115 2.31 10.87 17.23; H116 4.03 10.43 16.99; O128 1.64 11.00 18.56", "the path's end": "Al112 2.82 11.66 14.99; C113 3.09 10.40 16.44; H114 2.51 9.49 16.55; H115 1.63 11.48 17.42; H116 3.86 10.47 17.20; O128 0.88 12.07 17.68"}, "notes_on_the_results": {"doubts": ["Another proposed path, which might be lower, came to nothing in DFT. It reacted in another way first."]}, "run_times": ["search for the lowest product with the learned potential PET-MAD and D3(BJ), 2 runs (128 to 132 atoms): 281 to 746 s each on 16 vCPUs (AMD EPYC, Intel Xeon).", "first guesses at the step's saddles with the learned potential PET-MAD and D3(BJ) (132 atoms): 565 s on 16 vCPUs (AMD EPYC).", "relaxations with a learned potential, and not DFT (127 atoms): 65 s on one shared H100.", "checks of the proposed structures with the learned potential PET-MAD and D3(BJ) (132 atoms): 47 s on 8 vCPUs (Intel Xeon).", "r²SCAN+rVV10 relaxation in our DFT code, with the learned potential PET-MAD choosing the steps, 11 runs (112 to 127 atoms): 32 to 643 s each on 16 vCPUs (AMD EPYC, Intel Xeon).", "r²SCAN+rVV10 single point in our DFT code, with a search for lower electronic states, 14 runs (112 to 128 atoms): 43 to 657 s each on 16 vCPUs (AMD EPYC, Intel Xeon).", "r²SCAN+rVV10 relaxation of a molecule in our DFT code, with the learned potential PET-MAD choosing the steps, 3 runs (1 to 20 atoms): 26 to 95 s each on 8 vCPUs (AMD EPYC, Intel Xeon).", "r²SCAN+rVV10 single point of a molecule in our DFT code, with a search for lower electronic states, 3 runs (1 to 20 atoms): 25 to 65 s each on 8 vCPUs (AMD EPYC, Intel Xeon).", "r²SCAN+rVV10 search for saddles and their ends in our DFT code, with the learned potential PET-MAD choosing the steps (128 atoms): 21,638 s on 16 vCPUs (Intel Xeon).", "rev-vdW-DF2 single point of a molecule in our DFT code, with a search for lower electronic states, 2 runs (1 to 2 atoms): 21 to 72 s each on 8 vCPUs (AMD EPYC, Intel Xeon).", "RPBE single point of a molecule in our DFT code, with a search for lower electronic states, 2 runs (1 to 2 atoms): 10 to 34 s each on 8 vCPUs (AMD EPYC, Intel Xeon).", "HSE06-D3(BJ) single point of a molecule in our DFT code, with a search for lower electronic states, 2 runs (1 to 2 atoms): 10 to 52 s each on 8 vCPUs (AMD EPYC, Intel Xeon).", "ωB97M-V single point of a molecule in our DFT code, with a search for lower electronic states, 2 runs (1 to 2 atoms): 20 to 103 s each on 8 vCPUs (AMD EPYC, Intel Xeon).", "rev-vdW-DF2 single point in our DFT code, with a search for lower electronic states (127 atoms): 57 s on 16 vCPUs (AMD EPYC).", "RPBE single point in our DFT code, with a search for lower electronic states (127 atoms): 51 s on 16 vCPUs (AMD EPYC).", "HSE06-D3(BJ) single point in our DFT code, with a search for lower electronic states (127 atoms): 27 s on one H200.", "ωB97M-V single point in our DFT code, with a search for lower electronic states (127 atoms): 551 s on 16 vCPUs (AMD EPYC).", "rev-vdW-DF2 single points on 4 structures in our DFT code, with a search for lower electronic states (128 atoms): 2,356 s on 16 vCPUs (Intel Xeon).", "RPBE single points on 4 structures in our DFT code, with a search for lower electronic states (128 atoms): 2,670 s on 16 vCPUs (Intel Xeon).", "HSE06-D3(BJ) single points on 4 structures in our DFT code, with a search for lower electronic states (128 atoms): 128 s on one H100.", "ωB97M-V single points on 4 structures in our DFT code, with a search for lower electronic states (128 atoms): 431 s on one H100.", "r²SCAN+rVV10 force constants by finite differences in our DFT code, 5 runs (126 to 128 atoms): 622 to 3,445 s each on 16 vCPUs (AMD EPYC, Intel Xeon, Intel Xeon 6975P-C).", "r²SCAN+rVV10 force constants by finite differences in our DFT code, 2 runs (1 to 2 atoms): 32 to 193 s each on 8 vCPUs (AMD EPYC, Intel Xeon)."]}